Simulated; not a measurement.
{"material": "amorphous C₆₆Si₃₄ at 2.610 g/cm³", "nominal_atomic_percent": {"C": 66.0, "Si": 34.0}, "how_its_cells_were_made": "Learned potentials (NEPs) cooled 6 melts of about 100 atoms (starting temperature 3700 to 4300 K) at 8.4 to 33 K/ps, at the stated density. Of several coolings of each, the amorphous one of lowest energy was annealed by the learned potential PET-MAD. The amorphous ones were 4 from NEP89 and 1 from the NEP fitted to PBEsol. VASP, in r²SCAN+rVV10 without spin, then relaxed each glass's atoms at 0 K. Springs hindered gas molecules from forming while it was hot. The density is an input. So fast a quench leaves far more dangling bonds than a real film has, and the composition may really crystallise or unmix.", "remarks": ["Some of these results are doubtful; see the notes after them."], "cell": "Number 5 of 5. One cell's values scatter about the glass's.", "atoms_in_the_cell": {"C": 66, "Si": 34}, "structure": {"method": "A learned potential's quench, last relaxed in r²SCAN+rVV10 by our DFT code.", "cubic_cell_side_angstrom": 10.36, "positions_angstrom": {"C": [[8.54, 4.23, 2.54], [1.94, 2.29, 1.18], [4.23, 10.06, 6.29], [0.72, 7.63, 9.41], [8.01, 5.87, 5.24], [3.13, 6.28, 3.91], [8.94, 1.66, 7.29], [1.65, 0.01, 6.66], [9.71, 3.47, 5.18], [5.74, 9.91, 2.79], [4.74, 8.23, 1.19], [1.1, 7.69, 4.06], [3.55, 10.26, 3.49], [2.72, 4.85, 3.45], [2.82, 1.93, 8.61], [0.6, 0.25, 5.72], [1.68, 3.04, 6.69], [0.55, 3.85, 4.7], [4.18, 3.67, 5.36], [4.14, 3.13, 6.71], [2.18, 7.08, 4.67], [9.41, 2.63, 10.09], [1.17, 6.78, 8.35], [10.3, 7.57, 4.88], [4.79, 10.15, 7.61], [4.9, 9.96, 3.89], [5.21, 9.64, 5.27], [7.66, 2.35, 7.62], [1.19, 0.36, 4.43], [2.45, 9.89, 9.79], [3.65, 6.97, 6.65], [3.89, 4.58, 9.67], [8.72, 5.65, 0.03], [6.75, 7.67, 9.57], [9.62, 5.38, 2.7], [2.33, 6.99, 6.12], [1.77, 3.65, 5.43], [4.07, 6.43, 7.88], [3.29, 5.56, 8.69], [10.32, 7.2, 6.22], [2.88, 10.29, 5.91], [4.44, 6.59, 3.91], [9.85, 8.19, 9.69], [2.89, 2.73, 7.34], [3.75, 4.44, 2.41], [1.89, 5.6, 8.82], [6.62, 2.87, 6.76], [6.14, 9.87, 7.73], [1.25, 4.63, 9.6], [5.49, 3.89, 4.77], [8.24, 0.24, 9.84], [7.17, 9.93, 2.91], [3.79, 7.38, 0.7], [5.33, 0.16, 0.19], [1.17, 7.07, 6.93], [6.0, 5.64, 1.54], [4.79, 9.75, 1.5], [2.93, 4.01, 4.76], [6.55, 3.21, 0.06], [0.79, 2.65, 2.17], [9.44, 4.52, 7.76], [5.37, 3.06, 7.44], [2.56, 0.09, 4.51], [3.47, 10.29, 2.09], [6.63, 3.35, 5.36], [0.41, 10.0, 1.68]], "Si": [[0.17, 0.91, 3.04], [5.54, 4.05, 9.04], [2.03, 0.39, 1.03], [2.45, 3.26, 9.94], [5.3, 5.09, 3.23], [0.87, 4.37, 3.02], [9.33, 2.67, 1.67], [0.95, 8.21, 2.17], [8.13, 4.06, 4.49], [9.73, 1.06, 8.94], [9.31, 9.49, 0.6], [9.05, 6.07, 6.95], [4.87, 7.61, 5.38], [1.55, 0.45, 8.45], [7.42, 4.64, 1.02], [2.21, 8.17, 0.17], [9.06, 0.54, 5.79], [3.67, 2.64, 1.85], [6.99, 9.44, 6.1], [6.39, 7.37, 1.07], [5.56, 1.89, 0.97], [8.47, 7.04, 9.13], [6.85, 6.98, 6.18], [8.02, 8.4, 2.3], [8.18, 1.04, 3.49], [7.7, 2.13, 9.53], [9.74, 6.56, 1.3], [10.11, 3.09, 6.89], [5.92, 6.44, 8.29], [6.7, 9.61, 9.45], [9.8, 4.38, 9.51], [8.93, 6.78, 3.92], [3.98, 0.41, 9.19], [4.22, 5.52, 0.9]]}}, "density": {"method": "It's an input.", "g_per_cm3": 2.61}, "pressure": {"method": "The static pressure at that density, in r²SCAN+rVV10 by our DFT code.", "known_error": "It was within 1.5 GPa of VASP's in 19 films. It depends on the quench, and isn't a prediction of a deposited film's stress.", "gpa": -0.8}, "thermal_conductivity": {"method": "Calculated by the harmonic theory of Allen and Feldman, in r²SCAN+rVV10 without spin, by our plane-wave PAW DFT code. That relaxed the cell's atoms again at its volume, to 0.003 eV/Å, and found its force constants by perturbation theory, at 500 eV and the k-point (¼, ¼, ¼). They were interpolated to 4×4×4 wavevectors. The long-ranged forces of the Born charges are left out in this cell, where the filled and empty levels at that k-point, which may be a defect's, lie within 0.5 eV, and the levels there are smeared by 0.05 eV. A mode's diffusivity sums its couplings to the others by the heat flux, and we gave that sum's delta function a Gaussian's standard deviation of 1.9 meV, which is four spacings of the lower half of the modes. The modes have Bose–Einstein statistics, and the structure is frozen at every temperature. Anharmonicity, the long free paths of sound waves, any electrons' heat and a film's interfaces are left out.", "known_error": "It failed its check, and can read far too low. For 17 films of silicon nitride, silicon and carbon at room temperature, it gave a median 0.7 of the measured value, and 0.4 to 1.0 for eight in ten. It told them apart no better than one constant does. Hydrogenated silicon came out at a third of the measured value, and a bulk diamond-like carbon at under a tenth. Three carbon films read 0.8 to 1.5 at room temperature, and 0.4 to 0.9 at 100 K.", "cautions": ["Some of these results are doubtful; see the notes after them."], "at_300_k_w_per_m_k": 1.16, "along_x_y_and_z_at_300_k_w_per_m_k": [1.43, 0.777, 1.27], "by_temperature_w_per_m_k": {"100 K": 0.465, "150 K": 0.738, "200 K": 0.933, "250 K": 1.07, "300 K": 1.16, "400 K": 1.27, "500 K": 1.33, "600 K": 1.37}, "notes_on_the_results": {"cautions": ["In this cell, halving or doubling the Gaussian changes the value at 100 K by 17%."]}}, "notes_on_the_results": {"remarks": ["1 of the 6 melts ended with crystallites or stacked layers, and is left out."]}, "run_times": ["r²SCAN+rVV10 relaxation, perturbation theory and Allen–Feldman sums in our DFT code (100 atoms): 361 s on 16 vCPUs (AMD EPYC)."]}